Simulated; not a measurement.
{"formula": "Fe5Co", "space_group": "Cmmm", "property": "surface energy and work function", "of": {"face": "(0 1 0)", "termination": "2 Fe, with FeCo at 2.01 Å beneath it as cut"}, "method": {"name": "r²SCAN on a slab", "program": "dft", "known_error": "In our r²SCAN tests on four faces of Fe and Ni, work functions were 0.25 to 1.0 eV too low, and Fe's mean surface energy matched measurement; other magnets' are untested."}, "notes": ["The slab was started in the crystal's magnetic order, and no other was tried at the face.", "The surface stress is rough: in our test on one face of a metal, it went from 0.8 to 1.9 N/m with the mesh and the thickness.", "The moments are sizes, for each element's outermost atoms, however deep those lie. Each is within a sphere whose radius is about 0.4 of its atom's shortest bond, so a change in that bond at the face changes the value by that alone.", "The cut breaks 69.8 Fe–Fe (2.48 to 2.89 Å) bonds per nm², for the two new faces together.", "The slab is bare and stoichiometric. A learned potential (PET-OMat) chose its cut and starting positions, from which r²SCAN relaxed it. A reconstruction may have been missed, and no other thickness was tried.", "The remaining notes are on the crystal's structure and ground state.", "r²SCAN puts the magnetic metals Cr, Fe and Co too low in energy beside many of their compounds, so one that has been made can seem unstable, most of all where that element is among its competing phases.", "r²SCAN can give a metal moments that are too large, or that the real one lacks, and can choose the wrong order."], "structure": {"cell": {"a": 4.028, "b": 12.098, "c": 2.844}, "sites": [["Fe", "2a", 0, 0, 0], ["Fe", "4i", 0, 0.3358, 0], ["Fe", "4j", 0, 0.168, 0.5], ["Co", "2c", 0.5, 0, 0.5]], "relaxed_in": "r²SCAN", "starting_structure": "a calculated one from the Alexandria database", "slab": {"atoms": 12, "thickness_A": 12.1, "surface_cell": {"a": 2.84, "b": 4.03, "gamma": 90.0}}}, "values": {"surface_energy_J_per_m2": 2.6, "work_function_eV": 4.87, "tensile_surface_stress_averaged_over_directions_N_per_m": 1.9, "outer_atoms_move_out_from_slab_middle_A": {"Fe": -0.02}, "moment_within_spheres_of_topmost_atoms_μB": {"Fe": 2.94, "Co": 1.92}, "their_moment_within_spheres_in_the_crystal_μB": {"Fe": 2.78, "Co": 1.92}}, "ground_state": {"method": "r²SCAN", "program": "dft", "energy_above_hull_meV_per_atom": 5, "magnetic_order": "ferromagnetic"}, "run_times": {"this_property": ["The learned potential PET-OMat, first guess at the structure, which DFT may not use (6 atoms): 8 s on 4 vCPUs (Intel Xeon).", "The learned potential PET-OMat, screening and relaxations of candidate slabs, 3 runs (at most 96 atoms): from 34 s (1 face) to 2.3 min (13 faces) on 16 vCPUs, summing to 3.5 min.", "r²SCAN relaxation in a fixed cell (12 atoms, 117 k-points, spin-polarised, cell with vacuum, 4 steps): 77 s on 4 vCPUs (AMD EPYC).", "r²SCAN relaxation in a fixed cell, 4 runs (spin-polarised, cell with vacuum): from 45 s (18 atoms, 78 k-points, 4 steps) to 5.5 min (48 atoms, 39 k-points, 5 steps) on 16 vCPUs, summing to 10 min.", "r²SCAN relaxation in a fixed cell (24 atoms, 65 k-points, spin-polarised, cell with vacuum, 8 steps): 10 s on one H100 GPU.", "r²SCAN single point, 5 runs (spin-polarised): from 73 s (6 atoms, 3,059 k-points) to 13 min (24 atoms, 133 k-points, cell with vacuum) on 4 vCPUs, summing to 19 min.", "r²SCAN single point, 6 runs (spin-polarised): from 40 s (6 atoms, 2,907 k-points) to 7.3 min (48 atoms, 76 k-points, cell with vacuum) on 16 vCPUs, summing to 17 min.", "Together these used 9.6 vCPU-hours and 10 s of an H100.", "These runs were for 6 cuts of its faces together."]}}